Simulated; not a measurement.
{"formula": "Rh3Sn2S2", "space_group": "R-3m", "property": "orbital make-up of the electronic states", "method": {"name": "r²SCAN, with Löwdin's projections of the states", "program": "our DFT code", "known_error": "In our tests on 61 crystals, our DFT code and VASP agreed within 0.05 eV on a centre and 1 point on a share nine times in ten, but another choice of orbitals often changes a share by 10 to 60% of itself, and typically moves a centre by 0.1 eV, or by 0.3 for an early metal's d and 0.7 for a metal's p."}, "notes": ["Our DFT code projects the states on free atoms' orbitals, made orthogonal by Löwdin's method, and our own script averages over energy, so counts and shares are approximate.", "A shell's centre is the mean energy of the middle 80% of its filled states, over all its element's atoms, and its marks are the means around their 10% and 90% points. Its count includes its share of the bonds, so a formally empty shell has one too.", "Energies are from the Fermi level, and states are counted down to −12 eV, or −17 for Sn 5s, Sn 5p and S 3p. A shell may have gaps between its marks, so its centre is a mean and needn't be a level. Weight in a distant band can pull a mark far out, and the centre too.", "Densities of states are of both spins, and are converged to about 5%, except beside narrow peaks and in dips. Those at the Fermi level are averaged over about 0.1 eV, so beside a steep edge they take in its tail.", "The rest of the states lies in shells that aren't named, such as most elements' outer s, or in no orbital, as between the atoms. Most metals' empty p shells aren't projected on, so their neighbours' counts and shares take in part of that weight.", "These states are calculated without spin–orbit coupling, which would split Sn 5p."], "caution": "The crystal's structure or ground state is in some doubt; see the notes after the results.", "structure": {"cell": {"a": 5.692, "c": 13.305}, "sites": [["Rh", "9d", 0.5, 0, 0.5], ["Sn", "3a", 0, 0, 0], ["Sn", "3b", 0, 0, 0.5], ["S", "6c", 0, 0, 0.2877]], "relaxed_in": "r²SCAN", "starting_structure": "a calculated one from the Materials Project"}, "values": {"filled_shells": {"Rh 4d": {"electrons_per_atom": 8.2, "centre_eV": -3.13, "lower_mark_eV": -5.8, "upper_mark_eV": -1.3}, "Sn 5s": {"electrons_per_atom": 1.5, "centre_eV": -7.78, "lower_mark_eV": -9.2, "upper_mark_eV": -2.4}, "Sn 5p": {"electrons_per_atom": 2.3, "centre_eV": -4.01, "lower_mark_eV": -8.1, "upper_mark_eV": -1.3}, "S 3p": {"electrons_per_atom": 4.4, "centre_eV": -4.8, "lower_mark_eV": -7.5, "upper_mark_eV": -1.5}}, "states_at_the_fermi_level_per_eV_per_atom": 0.53, "mean_states_per_eV_per_atom_in_ranges_from_the_fermi_level": {"−1.5 to 0 eV": 0.5, "−0.3 to 0 eV": 0.46, "0 to 0.3 eV": 0.54, "0 to 1.5 eV": 0.43}, "shares_at_the_fermi_level_percent": {"Rh 4d": 60, "S 3p": 17, "Sn 5p": 11, "Sn 5s": 10, "the rest": 3}, "states_at_the_fermi_level_per_eV_per_atom_of_its_element": {"Rh 4d": 0.74, "Sn 5s": 0.18, "Sn 5p": 0.21, "S 3p": 0.31}}, "ground_state": {"method": "r²SCAN", "program": "our DFT code", "energy_above_hull_meV_per_atom": 15, "magnetic_order": "ferromagnetic", "kind_of_order_is_decided_in_this_method": false}, "notes_on_the_results": {"notes": ["Within 1.5 eV of the Fermi level the density of states, per eV and atom and averaged over about 0.1 eV, is highest (1.19) at −1.40 eV. It stays above half of that from −2.73 to −0.98 eV. Within 1.5 eV of the Fermi level it is lowest (0.025) at −0.45 eV.", "The remaining notes are on the crystal's structure and ground state.", "The magnetic order is undecided, since the lowest states are too close to rank with confidence. DFT often gives a metal weak moments that the real one lacks, so this one's may not be real."]}, "run_times": {"this_property": ["Our DFT code, r²SCAN single point with density of states (7 atoms, 8×8×8 k-mesh, 14×14×14 k-mesh for the density of states, spin-polarised): 20 s on 16 vCPUs (AMD EPYC)."]}}